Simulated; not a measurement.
{"material": "amorphous SiO₂/largely crystalline HfO₂ with an oxide layer of 75% Ga and 25% W", "family": "dipole layers between amorphous silica and largely crystalline hafnia", "design": {"dopant": "W", "codopant": "Ga", "share": 75}, "added_cations_1e14_per_cm2": {"Ga": 5.44, "W": 1.81}, "method": "Learned potentials made this structure. NEP89 quenched the two films, and PET-MAD relaxed them, and then, with every mass set to 25 u, melted the middle of the stack at 5000 K, held it at 3200 K for 4.5 ps, cooled it to 1400 K in 9 ps and then to 100 K, and relaxed it. r²SCAN at 500 eV (PAW, Γ point, dipole correction) then relaxed it for up to 12 steps, towards 0.12 eV/Å. Atoms tagged 0 stayed where the potentials put them, and those tagged 2 moved as one body. The undoped stacks' and crystalline oxides' values were calculated beforehand in the DFT code, with the same PAW files. A threshold shift is the vacuum step of a blank, which is the same stack with a layer of HfO₂, less this stack's.", "check_against_measurements": "This method missed its check: for six elements, differences between mean shifts were 0.32 V off, where 0.25 was allowed and predicting no change gives 0.44. That supports a large change's direction, and not its size. The other quantities are unchecked. No measured shift was compared for Ga. No measured shift was compared for W.", "limits": "There is no silicon channel, gate metal or fixed charge, and the layer was put at the interface by hand. The potentials have no explicit long-range electrostatics. PET-MAD's energies favour large dipoles more than r²SCAN's do, so it probably exaggerates differences between layers. The slab's free faces can set its gap. The melt's height is fixed by an assumed volume for each oxide, which the added thickness mostly repeats.", "note": "This is one small glass. Its step scatters from glass to glass by 0.6 to 1.2 V, depending on the layer, so only the mean of many is a prediction. A state's shares are as the DFT code divides it among the atoms, and another division would give other shares.", "zero_of_the_shifts": "The blank only adds HfO₂ to HfO₂, which should shift nothing, yet its vacuum step lies 0.26 ± 0.05 V from that of the stack with no layer, for an unknown cause. So the zero of these shifts is unsure by about that much, and those from the blank were mostly more negative than the measured ones.", "threshold_shift_of_all_cells_V": {"mean": 0.185, "standard_error": 0.071, "cells": 127, "mean_from_the_stack_with_no_layer": 0.453}, "r2SCAN": {"vacuum_step_hafnia_less_silica_eV": -2.627, "slab_gap_eV": 3.157, "highest_filled_state_shares": {"O": 0.95, "Si": 0.04, "Hf": 0.0, "W": 0.0, "Ga": 0.01}, "lowest_empty_state_shares": {"O": 0.41, "Si": 0.0, "Hf": 0.04, "W": 0.51, "Ga": 0.04}, "threshold_shift_V": 0.837, "largest_force_left_eV_per_angstrom": 0.068, "dopants": {"Ga": {"effective_coordination_number": 4.02, "oxygen_bond_angstrom": 1.878, "share_of_its_oxygens_on_Si": 0.38, "share_of_its_oxygens_on_Hf": 0.38}, "W": {"effective_coordination_number": 3.93, "oxygen_bond_angstrom": 1.776, "share_of_its_oxygens_on_Si": 0.0, "share_of_its_oxygens_on_Hf": 0.38}}, "Si_O_Si_bridges": 44, "oxygens_on_one_Si": 8, "O_O_bonds": 0}, "structure_from_the_learned_potentials": {"cell_angstrom": [10.5, 10.5, 29.0], "elements": "O O Si O Si O Si O O O O Si O Si O O Si O O O O O O Si O O O O Si O O O Si Si Si O O Si O O Si O Si O O Si Si O O Si O Si Si O Si Si O O O O O O O O O O O Si O O Si Si Hf O O Hf O Hf Hf O O O O O O Hf O Hf O O O O O Hf Hf O Hf Hf O O Hf Hf O O Hf Hf Hf O O Hf O Hf O O O O O O Hf Hf O O O Hf O Hf O O O O O O O O O O O O Hf O O O Hf Hf O O O O O O W O O O Ga Ga Ga Ga O Ga O O Ga W O O O", "tags": "11100011000100101010111111001111011110100100110001010000101110011011010122222211221222221121222212211121121121211122221212121121112111112112112111111111111111111111111", "positions_angstrom": [[7.041, 2.734, 10.33], [3.457, 5.705, 9.791], [0.547, 6.266, 10.835], [10.055, 2.446, 8.906], [4.059, 4.326, 5.956], [10.076, 6.903, 7.748], [3.399, 6.109, 11.342], [9.863, 4.45, 18.462], [9.13, 8.247, 5.87], [6.52, 6.773, 7.711], [8.006, 0.011, 5.802], [4.371, 8.836, 10.55], [5.602, 4.932, 5.891], [1.937, 6.441, 5.649], [1.176, 7.318, 9.709], [5.473, 0.71, 6.539], [6.303, 5.44, 11.926], [7.048, 4.171, 7.943], [4.582, 1.134, 20.264], [9.766, 10.467, 7.655], [8.964, 0.445, 10.137], [5.499, 8.007, 9.809], [3.448, 9.485, 9.383], [2.992, 0.55, 9.251], [4.839, 3.586, 9.348], [9.931, 6.93, 11.712], [3.003, 5.303, 5.11], [2.064, 6.485, 7.274], [8.944, 0.322, 11.758], [6.832, 4.038, 12.61], [2.074, 3.477, 9.222], [7.014, 6.77, 12.417], [3.913, 1.186, 6.383], [9.224, 1.14, 16.374], [6.413, 3.93, 9.427], [4.818, 9.985, 11.586], [1.866, 5.893, 11.822], [9.46, 9.825, 6.165], [6.56, 5.278, 10.316], [7.665, 1.368, 7.996], [1.809, 9.397, 5.906], [8.066, 7.829, 9.697], [6.841, 5.403, 6.888], [6.835, 9.361, 7.915], [0.022, 0.527, 12.247], [0.557, 3.388, 9.818], [6.793, 7.977, 8.77], [0.389, 10.054, 5.381], [3.007, 0.001, 5.673], [4.256, 1.016, 11.674], [3.948, 2.685, 5.664], [3.445, 4.291, 8.986], [1.074, 7.456, 8.109], [0.328, 6.162, 5.344], [9.141, 1.09, 8.671], [9.542, 6.713, 6.222], [2.728, 1.11, 12.314], [3.537, 4.511, 7.437], [4.032, 1.405, 10.141], [4.327, 9.358, 13.995], [0.051, 4.906, 10.049], [3.166, 1.264, 7.828], [1.465, 8.93, 7.469], [8.043, 1.548, 12.394], [3.552, 7.779, 11.611], [2.218, 7.992, 5.144], [0.79, 2.74, 11.289], [6.862, 2.55, 11.951], [8.254, 5.712, 6.108], [1.544, 0.614, 9.992], [6.946, 0.243, 7.045], [1.281, 1.215, 11.501], [9.837, 8.775, 23.452], [2.834, 2.278, 21.883], [8.083, 4.682, 23.879], [8.086, 0.867, 22.364], [9.832, 2.28, 21.88], [4.585, 0.867, 22.367], [4.672, 4.802, 17.932], [8.091, 3.678, 20.009], [2.834, 7.525, 21.867], [1.086, 9.919, 23.884], [7.997, 8.835, 20.171], [8.089, 9.924, 23.885], [9.836, 4.998, 22.064], [6.336, 8.776, 23.456], [6.334, 10.252, 22.075], [1.087, 6.113, 22.347], [6.619, 3.728, 18.081], [0.704, 7.217, 17.652], [4.582, 9.923, 23.89], [8.709, 7.324, 17.972], [9.841, 7.526, 21.864], [2.836, 3.531, 23.465], [6.335, 3.534, 23.46], [8.083, 2.238, 23.836], [2.872, 2.613, 19.715], [9.834, 3.532, 23.462], [9.837, 10.252, 22.068], [6.159, 6.26, 18.209], [4.528, 10.286, 18.736], [7.967, 5.211, 18.362], [4.587, 2.236, 23.84], [2.765, 3.979, 18.112], [6.304, 7.627, 19.728], [1.086, 0.866, 22.362], [9.872, 2.745, 19.749], [9.982, 1.521, 17.881], [1.085, 7.477, 23.823], [9.703, 7.667, 19.727], [1.086, 4.676, 23.88], [1.21, 5.198, 18.27], [9.764, 7.375, 15.19], [4.612, 8.815, 20.099], [6.336, 4.999, 22.059], [8.088, 7.483, 23.818], [6.331, 2.278, 21.88], [2.837, 4.996, 22.066], [3.019, 7.512, 19.808], [8.086, 6.116, 22.345], [10.077, 9.481, 18.941], [4.587, 4.68, 23.881], [3.154, 6.551, 17.941], [2.835, 8.774, 23.455], [1.04, 1.16, 20.12], [7.958, 10.2, 18.712], [1.081, 2.233, 23.837], [4.586, 6.316, 20.25], [1.404, 9.203, 13.422], [4.018, 9.51, 16.788], [6.337, 7.529, 21.866], [2.853, 7.184, 15.053], [1.097, 6.55, 20.102], [1.15, 3.724, 19.968], [6.276, 9.168, 18.337], [10.262, 1.084, 15.172], [4.589, 7.482, 23.818], [6.221, 1.163, 18.208], [6.405, 2.523, 19.776], [2.835, 10.25, 22.071], [8.097, 6.316, 20.186], [4.667, 3.627, 19.68], [4.586, 6.115, 22.345], [1.173, 0.143, 18.349], [8.324, 5.098, 16.297], [0.736, 4.964, 16.235], [2.942, 1.21, 18.217], [8.128, 1.141, 20.134], [8.727, 10.062, 16.745], [4.928, 3.733, 16.336], [9.772, 5.541, 15.323], [2.596, 0.843, 15.124], [4.639, 5.482, 12.159], [5.39, 1.909, 12.361], [2.227, 7.721, 16.637], [0.964, 10.342, 14.7], [8.314, 7.741, 11.517], [6.277, 2.507, 16.547], [9.712, 4.8, 13.799], [9.82, 8.348, 16.769], [8.017, 2.143, 16.161], [2.482, 9.238, 18.904], [2.842, 8.182, 13.55], [4.15, 0.018, 15.31], [5.524, 1.116, 15.435], [1.02, 9.427, 16.456], [8.383, 9.42, 12.235]]}, "structure_after_r2SCAN": {"cell_angstrom": [10.5, 10.5, 29.0], "elements": "O O Si O Si O Si O O O O Si O Si O O Si O O O O O O Si O O O O Si O O O Si Si Si O O Si O O Si O Si O O Si Si O O Si O Si Si O Si Si O O O O O O O O O O O Si O O Si Si Hf O O Hf O Hf Hf O O O O O O Hf O Hf O O O O O Hf Hf O Hf Hf O O Hf Hf O O Hf Hf Hf O O Hf O Hf O O O O O O Hf Hf O O O Hf O Hf O O O O O O O O O O O O Hf O O O Hf Hf O O O O O O W O O O Ga Ga Ga Ga O Ga O O Ga W O O O", "tags": "11100011000100101010111111001111011110100100110001010000101110011011010122222211221222221121222212211121121121211122221212121121112111112112112111111111111111111111111", "positions_angstrom": [[7.037, 2.668, 10.318], [3.541, 5.646, 9.768], [0.579, 6.237, 10.826], [10.055, 2.446, 8.906], [4.059, 4.326, 5.956], [10.076, 6.903, 7.748], [3.447, 5.999, 11.322], [11.024, 4.216, 18.429], [9.13, 8.247, 5.87], [6.52, 6.773, 7.711], [8.006, 0.011, 5.802], [4.356, 8.813, 10.533], [5.602, 4.932, 5.891], [1.937, 6.441, 5.649], [1.197, 7.305, 9.711], [5.473, 0.71, 6.539], [6.319, 5.345, 11.932], [7.048, 4.171, 7.943], [5.773, 0.857, 20.184], [9.766, 10.467, 7.655], [8.98, 0.419, 10.129], [5.528, 8.055, 9.807], [3.435, 9.464, 9.377], [2.997, 0.541, 9.253], [4.848, 3.487, 9.301], [9.953, 6.865, 11.728], [3.003, 5.303, 5.11], [2.064, 6.485, 7.274], [8.976, 0.239, 11.743], [6.873, 3.949, 12.605], [2.098, 3.433, 9.28], [7.027, 6.683, 12.405], [3.913, 1.186, 6.383], [10.432, 0.958, 16.379], [6.41, 3.868, 9.409], [4.646, 9.924, 11.677], [1.911, 5.822, 11.763], [9.46, 9.825, 6.165], [6.531, 5.203, 10.319], [7.665, 1.368, 7.996], [1.809, 9.397, 5.906], [8.071, 7.789, 9.689], [6.841, 5.403, 6.888], [6.835, 9.361, 7.915], [0.058, 0.374, 12.238], [0.556, 3.366, 9.83], [6.793, 7.977, 8.77], [0.389, 10.054, 5.381], [3.007, 0.001, 5.673], [4.207, 0.999, 11.724], [3.948, 2.685, 5.664], [3.464, 4.23, 8.975], [1.074, 7.456, 8.109], [0.328, 6.162, 5.344], [9.141, 1.09, 8.671], [9.542, 6.713, 6.222], [2.69, 1.189, 12.366], [3.537, 4.511, 7.437], [4.046, 1.352, 10.177], [5.462, 8.949, 13.892], [0.071, 4.892, 10.027], [3.166, 1.264, 7.828], [1.465, 8.93, 7.469], [8.091, 1.486, 12.384], [3.732, 7.642, 11.585], [2.218, 7.992, 5.144], [0.698, 2.691, 11.301], [6.892, 2.466, 11.934], [8.254, 5.712, 6.108], [1.565, 0.616, 10.012], [6.946, 0.243, 7.045], [1.249, 1.191, 11.522], [11.018, 8.502, 23.374], [4.015, 2.005, 21.805], [9.264, 4.409, 23.8], [9.267, 0.594, 22.285], [11.013, 2.007, 21.802], [5.766, 0.594, 22.288], [5.836, 4.504, 17.83], [9.246, 3.405, 19.947], [4.015, 7.252, 21.788], [2.266, 9.646, 23.806], [9.19, 8.56, 20.134], [9.27, 9.651, 23.806], [11.017, 4.725, 21.986], [7.517, 8.503, 23.378], [7.515, 9.979, 21.996], [2.268, 5.84, 22.268], [7.775, 3.466, 18.006], [1.782, 6.972, 17.638], [5.763, 9.65, 23.811], [9.803, 7.183, 17.899], [11.022, 7.253, 21.786], [4.017, 3.258, 23.386], [7.516, 3.261, 23.382], [9.264, 1.965, 23.757], [4.044, 2.345, 19.648], [11.015, 3.259, 23.384], [11.018, 9.979, 21.99], [7.31, 5.982, 18.148], [5.716, 10.025, 18.629], [9.111, 4.938, 18.278], [5.768, 1.963, 23.762], [3.939, 3.71, 18.049], [7.503, 7.373, 19.642], [2.267, 0.594, 22.284], [11.04, 2.508, 19.707], [11.148, 1.277, 17.904], [2.266, 7.204, 23.744], [10.902, 7.378, 19.624], [2.267, 4.403, 23.802], [2.38, 4.929, 18.195], [10.924, 7.126, 15.108], [5.79, 8.543, 19.991], [7.516, 4.726, 21.98], [9.269, 7.21, 23.739], [7.512, 2.005, 21.801], [4.018, 4.723, 21.988], [4.211, 7.24, 19.731], [9.267, 5.843, 22.266], [11.279, 9.234, 18.963], [5.768, 4.407, 23.802], [4.27, 6.289, 17.852], [4.016, 8.501, 23.376], [2.24, 0.901, 20.081], [9.192, 9.906, 18.675], [2.262, 1.96, 23.759], [5.759, 6.049, 20.176], [2.33, 9.123, 13.447], [5.285, 9.323, 16.664], [7.518, 7.256, 21.787], [3.764, 7.018, 14.993], [2.287, 6.273, 20.037], [2.329, 3.468, 19.9], [7.486, 8.929, 18.288], [11.55, 1.058, 15.258], [5.77, 7.21, 23.739], [7.343, 0.922, 18.086], [7.564, 2.25, 19.69], [4.016, 9.978, 21.992], [9.287, 6.047, 20.095], [5.838, 3.362, 19.604], [5.767, 5.842, 22.267], [2.354, -0.123, 18.311], [9.502, 4.862, 16.249], [1.901, 4.696, 16.183], [4.099, 0.948, 18.159], [9.266, 0.865, 20.066], [9.963, 9.856, 16.682], [6.076, 3.382, 16.271], [10.944, 5.296, 15.264], [3.927, 0.602, 14.964], [4.653, 5.358, 12.191], [5.433, 1.8, 12.383], [3.311, 7.527, 16.631], [2.19, 10.312, 14.716], [8.327, 7.666, 11.497], [7.435, 2.17, 16.462], [10.817, 4.52, 13.764], [10.949, 8.119, 16.662], [9.211, 1.928, 16.178], [3.67, 8.942, 18.767], [3.756, 8.06, 13.518], [5.458, -0.283, 15.118], [6.866, 0.787, 15.222], [2.176, 9.234, 16.438], [8.363, 9.354, 12.211]]}, "run_times": ["melt and quench of 2 cells with the learned potential PET-MAD, 64 runs (167 atoms): 2,090 to 6,713 s each on 4 vCPUs (AMD EPYC, Intel Xeon).", "r²SCAN relaxation, 127 runs (167 atoms): 114 to 1,337 s each on 16 vCPUs (AMD EPYC, Intel Xeon).", "HSE06 single point, 4 runs (167 atoms): 432 to 1,443 s each on 16 vCPUs (AMD EPYC, Intel Xeon)."]}